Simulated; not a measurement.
{"formula": "La4N2Te2S", "space_group": "C2/m", "property": "Raman spectrum", "method": {"name": "harmonic modes at Γ, from force constants by displacements in r²SCAN+rVV10, and Born charges and Raman tensors by perturbation theory in r²SCAN, with Placzek's formula for a powder's areas at 532 nm and 300 K, off resonance", "program": "The DFT code, with our own scripts for the modes, their symmetries and their areas", "known_error": "In our tests on 40 insulators, half of 110 measured Raman lines were met within 1.4%, and nine in ten within 7%; the line of largest area was the one that is measured strongest in 8 of 10 crystals (whose spectra we took from memory), and no efficiency was set against a measured one."}, "notes": ["Strongest means of largest area. Widths aren't calculated, and a narrow line may stand taller.", "Only a few kinds of bond are examined in naming a mode's motion, so it may also stretch others.", "The values leave out spin–orbit coupling.", "The remaining notes are on the crystal's structure and ground state.", "Without spin–orbit coupling, a narrow gap in r²SCAN+rVV10 of a compound of Sb, Te, Hg or Tl can be too wide as well as too narrow."], "caution": "Some of these results are doubtful; see the notes after them.", "structure": {"cell": {"a": 15.764, "b": 4.182, "c": 7.666, "beta": 109.65}, "sites": [["La", "4i", 0.21, 0, 0.1558], ["La", "4i", 0.4636, 0, 0.2346], ["N", "4i", 0.3281, 0, 0.0208], ["Te", "4i", 0.1319, 0, 0.5364], ["S", "2a", 0, 0, 0]], "relaxed_in": "r²SCAN+rVV10", "starting_structure": "a calculated one from the Alexandria database"}, "values": {"lines_allowed_by_symmetry": 12, "strongest_line_cm-1": 545, "strongest_line_percent_of_area": 23, "strongest_line_efficiency_1e-9_per_cm_per_sr": 1100, "total_efficiency_1e-9_per_cm_per_sr": 4700, "lines": [{"frequency_cm-1": 69, "symmetry": "Bg", "area_percent_of_strongest": 75, "kinetic_energy_and_motion": "Te 94%"}, {"frequency_cm-1": 85, "symmetry": "Ag", "area_percent_of_strongest": 12, "kinetic_energy_and_motion": "La 59%, Te 41%"}, {"frequency_cm-1": 90, "symmetry": "Bg", "area_percent_of_strongest": 4, "kinetic_energy_and_motion": "La 94%"}, {"frequency_cm-1": 90, "symmetry": "Ag", "area_percent_of_strongest": 13, "kinetic_energy_and_motion": "Te 97%"}, {"frequency_cm-1": 103, "symmetry": "Ag", "area_percent_of_strongest": 39, "kinetic_energy_and_motion": "La 96%"}, {"frequency_cm-1": 112, "symmetry": "Bg", "area_percent_of_strongest": 5, "kinetic_energy_and_motion": "La 100%"}, {"frequency_cm-1": 117, "symmetry": "Ag", "area_percent_of_strongest": 18, "kinetic_energy_and_motion": "Te 58%, La 42%"}, {"frequency_cm-1": 155, "symmetry": "Ag", "area_percent_of_strongest": 88, "kinetic_energy_and_motion": "La 97%"}, {"frequency_cm-1": 185, "symmetry": "Ag", "area_percent_of_strongest": 31, "kinetic_energy_and_motion": "La 98%"}, {"frequency_cm-1": 346, "symmetry": "Ag", "area_percent_of_strongest": 20, "kinetic_energy_and_motion": "N 97%; stretches La–N"}, {"frequency_cm-1": 354, "symmetry": "Bg", "area_percent_of_strongest": 39, "kinetic_energy_and_motion": "N 100%; stretches La–N"}, {"frequency_cm-1": 545, "symmetry": "Ag", "area_percent_of_strongest": 100, "kinetic_energy_and_motion": "N 97%; stretches La–N"}], "optical_modes_by_where_symmetry_allows_them": {"Raman": "8Ag + 4Bg", "infrared": "4Au + 8Bu"}, "mean_electronic_permittivity": 7.64}, "ground_state": {"method": "r²SCAN+rVV10", "program": "dft", "energy_above_hull_meV_per_atom": 0, "magnetic_order": "none"}, "notes_on_the_results": {"notes": ["The line at 155 cm⁻¹ is 88% as strong as the strongest, so a small error could make them change places.", "In the vibration at 545 cm⁻¹, with the largest move of an atom taken as 0.1 Å, the first-order changes of length include −0.05 to +0.10 Å for La–N (2.21 to 2.45 Å long, and changing most at 2.21).", "For the three strongest lines, the sites with at least 15% of the kinetic energy are: N (97%) in the Ag line at 545 cm⁻¹; La1 (55%) and La2 (42%) in the Ag line at 155 cm⁻¹; Te (94%) in the Bg line at 69 cm⁻¹. An element's sites are numbered in the structure's order.", "With a least direct gap of only 0.83 eV in r²SCAN+rVV10, the Raman strengths are rough, and in our test a gap of 1.2 eV gave ZnO the wrong strongest line. They grow fast as a gap narrows, so any error in the gap shows in them, and a laser of 2.33 eV that is near the real gap, or above it, gives other strengths, by resonance.", "A separate calculation of its harmonic spectrum, by frozen waves, found no imaginary mode at its own wavevectors."]}, "run_times": {"this_property": ["r²SCAN+rVV10 finite-difference Γ-point phonons with their ground state (9 atoms, 96 k-points): 75 s on 16 vCPUs (AMD EPYC).", "r²SCAN DFPT permittivity and Born charges with their ground state (9 atoms, 96 k-points, further k-points of its own for the field's response): 45 s on 16 vCPUs (AMD EPYC).", "r²SCAN DFPT Raman tensors and χ⁽²⁾ with their ground state (9 atoms, 108 k-points, 726-point k-mesh for the density and further k-points of its own for the field's response): 24 min on 16 vCPUs (Intel Xeon).", "Together these used 6.8 vCPU-hours."]}}